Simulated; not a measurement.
{"formula": "C4H10Hg2O6P2", "space_group": "P2_1/c", "property": "phonon spectrum", "method": {"name": "harmonic phonons by finite displacements in r²SCAN+rVV10", "program": "The DFT code for the forces and phonopy 4.13 for the interpolation, with our own scripts for the force constants and sums", "known_error": "In our tests of r²SCAN on insulators without moments, the highest optical frequency at Γ, without any longitudinal shift, was typically 1.3% from the measured one (91 crystals) and the entropy at 298 K 1.2% (62), with nine in ten within about 6 and 4%, but one soft polar mode was 30% too low."}, "notes": ["The force constants are from frozen waves at 8 distinct wavevectors, on a superlattice that is at least 13 Å across.", "The LO–TO splitting is from Born charges and ε∞ found by perturbation theory with r²SCAN.", "The optical frequencies at Γ are without the shift of the longitudinal modes.", "The sums over the modes are given whether or not the crystal survives to each temperature, and leave out anharmonicity and thermal expansion.", "An instability between the calculated wavevectors could be missed, as could a weak one to a uniform strain.", "The Debye temperature is that of a Debye spectrum with the same mean frequency, and can lie far from the usual one, which rests on the sound waves.", "The dispersion's lines are in the reciprocal axes of the conventional cell, and run from Γ up to the wave that doubles the primitive cell. A point with * is interpolated, which is least sure for the lowest branches, and can make a real mode imaginary. At ζ = 0 the longitudinal modes have their shift for that direction. Only the lowest and the highest modes are listed, and … stands for the rest.", "Wavevectors q are in the reciprocal axes of the conventional cell.", "The values leave out spin–orbit coupling.", "The remaining notes are on the crystal's structure and ground state.", "The gap in r²SCAN+rVV10 is typically 20 to 30% too narrow, by our tests."], "caution": "Some of these results are doubtful; see the notes after them.", "values": {"has_imaginary_modes": null, "highest_frequency_cm-1": 3072, "optical_frequencies_at_gamma_cm-1": [39, 45, 46, 47, 50, 53, 58, 64, 67, 77, 84, 87, 89, 93, 99, 103, 107, 109, 112, 129, 129, 139, 149, 156, 160, 162, 168, 177, 185, 187, 190, 217, 219, 220, 228, 253, 255, 268, 276, 327, 334, 338, 339, 370, 372, 379, 386, 429, 430, 451, 454, 464, 478, 494, 505, 526, 527, 535, 538, 723, 728, 742, 743, 774, 777, 799, 806, 843, 844, 904, 905, 906, 908, 921, 924, 930, 931, 992, 993, 1017, 1018, 1024, 1035, 1035, 1047, 1052, 1061, 1068, 1070, 1071, 1079, 1108, 1108, 1109, 1110, 1184, 1190, 1193, 1198, 1203, 1206, 1240, 1248, 1252, 1254, 1307, 1317, 1328, 1331, 1332, 1339, 1374, 1378, 1418, 1432, 1433, 1442, 1473, 1476, 1491, 1496, 2778, 2779, 2836, 2852, 2988, 2990, 2999, 3000, 3015, 3016, 3018, 3018, 3020, 3020, 3041, 3042, 3069, 3071, 3071, 3071], "highest_longitudinal_frequency_at_gamma_cm-1": 3072, "frequencies_at_zone_boundary_cm-1": {"q = (1/2, 0, 0)": [15, 27, 33, 43, 43, 46, 50, 51, 55, 57, 67, 68, 77, 86, 89, 90, 93, 95, 97, 101, 104, 111, 131, 136, 137, 145, 153, 157, 170, 174, 179, 179, 185, 192, 212, 225, 231, 233, 244, 250, 261, 277, 329, 335, 337, 339, 376, 379, 379, 380, 428, 431, 454, 455, 471, 487, 493, 498, 518, 523, 543, 546, 723, 728, 742, 743, 776, 784, 797, 804, 843, 844, 903, 905, 908, 910, 922, 924, 932, 932, 992, 993, 1018, 1018, 1035, 1035, 1052, 1053, 1053, 1063, 1064, 1068, 1070, 1081, 1107, 1109, 1111, 1111, 1185, 1191, 1193, 1197, 1201, 1208, 1240, 1248, 1252, 1254, 1307, 1317, 1329, 1331, 1332, 1339, 1374, 1378, 1419, 1432, 1433, 1442, 1473, 1476, 1492, 1497, 2779, 2781, 2843, 2845, 2988, 2990, 2999, 3000, 3015, 3016, 3018, 3018, 3020, 3020, 3041, 3042, 3069, 3071, 3071, 3071], "q = (1/2, 0, 1/2)": [19, 19, 36, 36, 38, 38, 53, 53, 58, 58, 75, 75, 86, 86, 93, 93, 100, 100, 103, 103, 113, 113, 126, 126, 151, 151, 156, 156, 160, 160, 179, 179, 191, 191, 218, 218, 232, 232, 260, 260, 270, 270, 334, 334, 335, 335, 371, 371, 376, 376, 443, 443, 445, 445, 474, 474, 492, 492, 527, 527, 543, 543, 727, 727, 742, 742, 776, 776, 799, 799, 844, 844, 904, 904, 910, 910, 928, 928, 941, 941, 989, 989, 1022, 1022, 1033, 1033, 1046, 1046, 1061, 1061, 1070, 1070, 1076, 1076, 1102, 1102, 1108, 1108, 1191, 1191, 1202, 1202, 1203, 1203, 1244, 1244, 1252, 1252, 1310, 1310, 1331, 1331, 1337, 1337, 1375, 1375, 1423, 1423, 1438, 1438, 1474, 1474, 1494, 1494, 2815, 2815, 2820, 2820, 2989, 2989, 3000, 3000, 3016, 3016, 3018, 3018, 3020, 3020, 3042, 3042, 3069, 3069, 3072, 3072], "q = (0, 1/2, 0)": [23, 23, 38, 38, 40, 40, 52, 52, 62, 62, 74, 74, 85, 85, 90, 90, 92, 92, 105, 105, 113, 113, 118, 118, 148, 148, 160, 160, 164, 164, 180, 180, 186, 186, 223, 223, 232, 232, 247, 247, 270, 270, 337, 337, 338, 338, 373, 373, 382, 382, 431, 431, 452, 452, 471, 471, 500, 500, 526, 526, 536, 536, 726, 726, 742, 742, 775, 775, 803, 803, 843, 843, 903, 903, 908, 908, 924, 924, 931, 931, 993, 993, 1018, 1018, 1030, 1030, 1036, 1036, 1055, 1055, 1066, 1066, 1078, 1078, 1106, 1106, 1146, 1146, 1187, 1187, 1197, 1197, 1213, 1213, 1244, 1244, 1253, 1253, 1313, 1313, 1330, 1330, 1336, 1336, 1376, 1376, 1425, 1425, 1437, 1437, 1474, 1474, 1493, 1493, 2778, 2778, 2866, 2866, 2989, 2989, 3000, 3000, 3016, 3016, 3018, 3018, 3021, 3021, 3042, 3042, 3070, 3070, 3072, 3072], "q = (1/2, 1/2, 0)": [30, 30, 35, 35, 43, 43, 50, 50, 62, 62, 72, 72, 79, 79, 84, 84, 100, 100, 104, 104, 119, 119, 121, 121, 149, 149, 159, 159, 167, 167, 177, 177, 185, 185, 216, 216, 224, 224, 261, 261, 267, 267, 331, 331, 345, 345, 373, 373, 380, 380, 432, 432, 453, 453, 480, 480, 496, 496, 518, 518, 542, 542, 726, 726, 743, 743, 779, 779, 801, 801, 843, 843, 903, 903, 909, 909, 924, 924, 931, 931, 993, 993, 1018, 1018, 1030, 1030, 1035, 1035, 1055, 1055, 1065, 1065, 1076, 1076, 1115, 1115, 1136, 1136, 1187, 1187, 1197, 1197, 1209, 1209, 1246, 1246, 1253, 1253, 1312, 1312, 1330, 1330, 1336, 1336, 1376, 1376, 1425, 1425, 1436, 1436, 1473, 1473, 1494, 1494, 2778, 2778, 2860, 2860, 2989, 2989, 3000, 3000, 3016, 3016, 3018, 3018, 3021, 3021, 3042, 3042, 3070, 3070, 3071, 3071], "q = (0, 0, 1/2)": [30, 30, 39, 39, 45, 45, 52, 52, 57, 57, 74, 74, 82, 82, 95, 95, 97, 97, 103, 103, 113, 113, 119, 119, 149, 149, 157, 157, 167, 167, 185, 185, 190, 190, 225, 225, 230, 230, 244, 244, 273, 273, 332, 332, 335, 335, 375, 375, 381, 381, 443, 443, 446, 446, 468, 468, 498, 498, 524, 524, 544, 544, 727, 727, 742, 742, 778, 778, 797, 797, 844, 844, 903, 903, 910, 910, 927, 927, 944, 944, 989, 989, 1022, 1022, 1032, 1032, 1043, 1043, 1061, 1061, 1072, 1072, 1075, 1075, 1103, 1103, 1108, 1108, 1191, 1191, 1200, 1200, 1206, 1206, 1244, 1244, 1252, 1252, 1310, 1310, 1331, 1331, 1337, 1337, 1376, 1376, 1423, 1423, 1438, 1438, 1475, 1475, 1494, 1494, 2812, 2812, 2826, 2826, 2989, 2989, 3000, 3000, 3016, 3016, 3018, 3018, 3020, 3020, 3042, 3042, 3069, 3069, 3072, 3072], "q = (0, 1/2, 1/2)": [33, 33, 41, 41, 42, 42, 48, 48, 54, 54, 73, 73, 91, 91, 93, 93, 101, 101, 106, 106, 109, 109, 132, 132, 144, 144, 161, 161, 165, 165, 183, 183, 186, 186, 221, 221, 225, 225, 259, 259, 265, 265, 333, 333, 340, 340, 374, 374, 379, 379, 442, 442, 445, 445, 468, 468, 497, 497, 520, 520, 542, 542, 728, 728, 742, 742, 778, 778, 797, 797, 844, 844, 904, 904, 911, 911, 927, 927, 938, 938, 989, 989, 1022, 1022, 1032, 1032, 1041, 1041, 1048, 1048, 1062, 1062, 1076, 1076, 1108, 1108, 1134, 1134, 1191, 1191, 1200, 1200, 1211, 1211, 1245, 1245, 1253, 1253, 1309, 1309, 1331, 1331, 1338, 1338, 1376, 1376, 1427, 1427, 1434, 1434, 1474, 1474, 1493, 1493, 2816, 2816, 2821, 2821, 2989, 2989, 2999, 2999, 3016, 3016, 3018, 3018, 3020, 3020, 3042, 3042, 3069, 3069, 3072, 3072], "q = (1/2, 1/2, 1/2)": [37, 37, 40, 40, 43, 43, 52, 52, 54, 54, 82, 82, 83, 83, 90, 90, 99, 99, 102, 102, 110, 110, 133, 133, 136, 136, 161, 161, 172, 172, 177, 177, 192, 192, 216, 216, 236, 236, 248, 248, 272, 272, 334, 334, 338, 338, 372, 372, 377, 377, 444, 444, 444, 444, 474, 474, 491, 491, 528, 528, 538, 538, 728, 728, 742, 742, 776, 776, 799, 799, 844, 844, 903, 903, 912, 912, 928, 928, 937, 937, 989, 989, 1022, 1022, 1031, 1031, 1044, 1044, 1045, 1045, 1061, 1061, 1078, 1078, 1104, 1104, 1136, 1136, 1191, 1191, 1200, 1200, 1212, 1212, 1244, 1244, 1253, 1253, 1309, 1309, 1331, 1331, 1338, 1338, 1375, 1375, 1427, 1427, 1434, 1434, 1473, 1473, 1494, 1494, 2818, 2818, 2819, 2819, 2989, 2989, 3000, 3000, 3016, 3016, 3018, 3018, 3020, 3020, 3042, 3042, 3069, 3069, 3072, 3072]}, "dispersion_cm-1": {"(ζ, 0, 0)": {"ζ = 0": [0, 0, 0, 39, 45, 46, 47, 50, 53, 58, 64, 67, 77, 84, 87, 89, 93, "…", 3042, 3069, 3071, 3071, 3071], "ζ = 1/4*": [10, 18, 31, 37, 44, 47, 47, 51, 52, 58, 66, 68, 77, 85, 87, "…", 3042, 3069, 3071, 3071, 3071], "ζ = 1/2": [15, 27, 33, 43, 43, 46, 50, 51, 55, 57, 67, 68, 77, 86, 89, "…", 3042, 3069, 3071, 3071, 3071]}, "(0, ζ, 0)": {"ζ = 0": [0, 0, 0, 39, 45, 47, 47, 50, 53, 58, 67, 67, 78, 84, 87, 89, 95, "…", 3042, 3069, 3071, 3071, 3072], "ζ = 1/4*": [10, 23, 32, 36, 44, 45, 49, 53, 57, 62, 69, 72, 81, 83, 88, "…", 3042, 3070, 3070, 3071, 3072], "ζ = 1/2": [23, 23, 38, 38, 40, 40, 52, 52, 62, 62, 74, 74, 85, 85, 90, 90, 92, 92, 105, 105, 113, 113, 118, 118, 148, 148, 160, 160, 164, 164, "…", 3018, 3018, 3021, 3021, 3042, 3042, 3070, 3070, 3072, 3072]}, "(0, 0, ζ)": {"ζ = 0": [0, 0, 0, 39, 45, 46, 48, 50, 53, 58, 64, 74, 77, 84, 87, 89, 93, "…", 3042, 3069, 3071, 3071, 3071], "ζ = 1/4*": [20, 22, 36, 37, 42, 46, 50, 53, 53, 60, 71, 80, 81, 84, 85, "…", 3042, 3069, 3069, 3072, 3072], "ζ = 1/2": [30, 30, 39, 39, 45, 45, 52, 52, 57, 57, 74, 74, 82, 82, 95, 95, 97, 97, 103, 103, 113, 113, 119, 119, 149, 149, 157, 157, 167, 167, "…", 3018, 3018, 3020, 3020, 3042, 3042, 3069, 3069, 3072, 3072]}}, "density_of_states": {"bin_width_cm-1": 200, "percent_of_modes": [24, 11, 8, 5, 9, 14, 10, 6, 0, 0, 0, 0, 0, 1, 5, 8]}, "mean_frequency_cm-1": 990, "mean_frequency_by_element_cm-1": {"Hg": 83, "H": 1639, "C": 797, "P": 601, "O": 468}, "debye_temperature_of_the_mean_frequency_K": 1899, "widest_gap_cm-1": 1281, "branch_groups": [{"branches": 42, "range_cm-1": [0, 280], "kinetic_energy_percent": {"O": 38, "Hg": 28, "C": 17}}, {"branches": 4, "range_cm-1": [327, 345], "kinetic_energy_percent": {"O": 59, "H": 18, "C": 11}}, {"branches": 4, "range_cm-1": [369, 386], "kinetic_energy_percent": {"C": 45, "O": 41, "H": 12}}, {"branches": 4, "range_cm-1": [428, 456], "kinetic_energy_percent": {"O": 66, "P": 20, "H": 11}}, {"branches": 4, "range_cm-1": [464, 505], "kinetic_energy_percent": {"O": 59, "P": 21, "C": 12}}, {"branches": 4, "range_cm-1": [517, 557], "kinetic_energy_percent": {"O": 50, "P": 28, "C": 16}}, {"branches": 2, "range_cm-1": [723, 728], "kinetic_energy_percent": {"H": 88}}, {"branches": 2, "range_cm-1": [742, 743], "kinetic_energy_percent": {"H": 74, "C": 20}}, {"branches": 2, "range_cm-1": [774, 784], "kinetic_energy_percent": {"C": 48, "P": 21, "H": 18, "O": 13}}, {"branches": 2, "range_cm-1": [797, 806], "kinetic_energy_percent": {"C": 46, "H": 22, "P": 18, "O": 14}}, {"branches": 2, "range_cm-1": [843, 844], "kinetic_energy_percent": {"H": 66, "C": 29}}, {"branches": 4, "range_cm-1": [902, 912], "kinetic_energy_percent": {"H": 83, "O": 12}}, {"branches": 4, "range_cm-1": [921, 961], "kinetic_energy_percent": {"O": 56, "P": 27, "H": 17}}, {"branches": 2, "range_cm-1": [988, 993], "kinetic_energy_percent": {"H": 69, "C": 24}}, {"branches": 12, "range_cm-1": [1017, 1083], "kinetic_energy_percent": {"C": 38, "H": 27, "O": 24, "P": 10}}, {"branches": 4, "range_cm-1": [1102, 1154], "kinetic_energy_percent": {"O": 48, "P": 36, "H": 14}}, {"branches": 6, "range_cm-1": [1184, 1226], "kinetic_energy_percent": {"H": 81}}, {"branches": 4, "range_cm-1": [1240, 1254], "kinetic_energy_percent": {"H": 67, "C": 31}}, {"branches": 2, "range_cm-1": [1307, 1319], "kinetic_energy_percent": {"H": 85, "C": 14}}, {"branches": 4, "range_cm-1": [1328, 1340], "kinetic_energy_percent": {"H": 81, "C": 18}}, {"branches": 2, "range_cm-1": [1374, 1378], "kinetic_energy_percent": {"H": 65, "C": 35}}, {"branches": 4, "range_cm-1": [1418, 1442], "kinetic_energy_percent": {"H": 92}}, {"branches": 2, "range_cm-1": [1473, 1476], "kinetic_energy_percent": {"H": 93}}, {"branches": 2, "range_cm-1": [1491, 1497], "kinetic_energy_percent": {"H": 91}}, {"branches": 4, "range_cm-1": [2778, 2882], "kinetic_energy_percent": {"H": 93}}, {"branches": 2, "range_cm-1": [2988, 2990], "kinetic_energy_percent": {"H": 95}}, {"branches": 2, "range_cm-1": [2999, 3000], "kinetic_energy_percent": {"H": 95}}, {"branches": 6, "range_cm-1": [3015, 3021], "kinetic_energy_percent": {"H": 93}}, {"branches": 2, "range_cm-1": [3041, 3042], "kinetic_energy_percent": {"H": 91}}, {"branches": 4, "range_cm-1": [3069, 3072], "kinetic_energy_percent": {"H": 91}}], "zero_point_energy_meV_per_atom": 184.1, "vibrational_free_energy_meV_per_atom": {"50 K": 184, "100 K": 182, "200 K": 173, "298 K": 161, "600 K": 100, "1000 K": -19}, "vibrational_entropy_J_per_K_mol_atoms": {"50 K": 2.3, "100 K": 5.3, "200 K": 10.3, "298 K": 14.2, "600 K": 24.0, "1000 K": 33.4}, "isochoric_heat_capacity_J_per_K_mol_atoms": {"50 K": 3.2, "100 K": 5.7, "200 K": 8.7, "298 K": 11.2, "600 K": 16.7, "1000 K": 20.2}, "isochoric_specific_heat_at_298_K_J_per_g_K": 0.434, "mean_on_site_force_constant_N_per_m": {"Hg": 150, "H": 214, "C": 767, "P": 941, "O": 363}, "rms_displacement_along_one_axis_at_298_K_Å": null, "rms_displacement_along_one_axis_at_0_K_Å": null, "rms_displacement_by_axis_at_298_K_Å": null}, "structure": {"cell": {"a": 9.354, "b": 7.751, "c": 6.833, "beta": 96.17}, "sites": [["Hg", "4e", 0.0552, 0.1429, 0.0522], ["H", "4e", 0.2108, 0.6501, 0.8139], ["H", "4e", 0.3566, 0.5902, 0.5199], ["H", "4e", 0.3764, 0.1304, 0.9755], ["H", "4e", 0.4664, 0.6532, 0.1996], ["H", "4e", 0.473, 0.0695, 0.6568], ["C", "4e", 0.4148, 0.5304, 0.2292], ["C", "4e", 0.4231, 0.0036, 0.9504], ["P", "4e", 0.2324, 0.5352, 0.115], ["O", "4e", 0.1565, 0.6936, 0.1822], ["O", "4e", 0.1653, 0.1349, 0.6691], ["O", "4e", 0.2404, 0.5394, 0.8857]], "relaxed_in": "r²SCAN+rVV10", "starting_structure": "a measured one from the Crystallography Open Database"}, "ground_state": {"method": "r²SCAN+rVV10", "program": "dft", "energy_above_hull_meV_per_atom": 65, "magnetic_order": "none"}, "notes_on_the_results": {"notes": ["The zone's boundary is listed only where a wave doubles the cell. The softest mode there has 67% of its kinetic energy on Hg and 21% on O, and moves the atoms mostly along b.", "A mode at Γ or on the zone's boundary is too soft, beside the calculation's noise, to be sure of its frequency or that it's real, so the displacements are unsettled and may be far off, and the sums at 50 to 200 K are less sure than the rest."]}, "run_times": {"this_property": ["r²SCAN+rVV10 single point, 328 runs: from 10 s (48 atoms, 32 k-points) to 2.1 min (96 atoms, 16 k-points) on 16 vCPUs, summing to 3.2 h.", "r²SCAN DFPT permittivity and Born charges with their ground state (48 atoms, 24 k-points, further k-points of its own for the field's response): 34 s on 16 vCPUs (Intel Xeon).", "phonopy, phonon spectrum and thermal properties from given force constants (48 atoms): 39 s on 4 vCPUs (Intel Xeon).", "phonopy, phonon density of states from given force constants (48 atoms): 6 s on 4 vCPUs (Intel Xeon).", "phonopy, phonon dispersion from given force constants (48 atoms): 3 s on 4 vCPUs (Intel Xeon).", "Together these used 52 vCPU-hours."]}}